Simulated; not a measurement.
{"formula": "La5Ti2O12", "space_group": "C2/m", "property": "magnetic moments under pressure", "method": {"name": "r²SCAN, from cells of slightly less and more volume with the shape and atoms relaxed, at 0 K", "program": "dft", "known_error": "In our tests of r²SCAN on three strongly magnetic metals, the net moment's fall with pressure was within 12% of the measured one in two of them, but three times too small in YFe₂, and in 29 crystals whose d ln m/d ln V was 1 or more, another meta-GGA found no magnetic order in half, and typically differed by a factor of two in the rest."}, "notes": ["The remaining notes are on the crystal's structure and ground state.", "Without a U, r²SCAN can turn an insulating oxide or halide with moments into a metal.", "r²SCAN can give a metal moments that are too large, or that the real one lacks, and can choose the wrong order."], "caution": "The crystal's structure or ground state is in some doubt; see the notes after the results.", "structure": {"cell": {"a": 12.854, "b": 6.072, "c": 7.732, "beta": 107.27}, "sites": [["La", "2a", 0, 0, 0], ["La", "4i", 0.3054, 0, 0.6607], ["La", "4i", 0.3105, 0, 0.1463], ["Ti", "4h", 0, 0.2366, 0.5], ["O", "4i", 0.0016, 0, 0.6699], ["O", "4i", 0.4983, 0, 0.6699], ["O", "8j", 0.1554, 0.2481, 0.0789], ["O", "8j", 0.1567, 0.2635, 0.5775]], "relaxed_in": "r²SCAN", "starting_structure": "a calculated one from the Alexandria database"}, "values": {"log_moment_slope_with_log_volume": 0.36, "hydrostatic_bulk_modulus_GPa": 138}, "ground_state": {"method": "r²SCAN", "program": "dft", "energy_above_hull_meV_per_atom": 72, "magnetic_order": "ferromagnetic", "kind_of_order_is_decided_in_this_method": false}, "notes_on_the_results": {"notes": ["With 2% less and more volume (steps of 0.02 in ln V), and the shape and atoms relaxed, in the same magnetic order, the pressure changes by +2.88 and −2.64 GPa, which is a bulk modulus of 138 GPa. Each 1% of volume changes a by 0.27%, b by 0.30% and c by 0.45%, and the angles too.", "The integral of the spin density's size, which is 0.07 μB per atom, changes by −0.73% when squeezed and by +0.73% when stretched, so d ln m/d ln V is 0.36. The net moment changes by −0.001 and 0.000 μB per formula unit.", "The remaining notes are on the crystal's structure and ground state.", "The magnetic order is undecided, since the lowest states are too close to rank with confidence."]}, "run_times": {"this_property": ["r²SCAN relaxation in a fixed cell, 7 runs (19 atoms, 360 k-points, spin-polarised): from 63 s (3 steps) to 98 s (5 steps) on 16 vCPUs (AMD EPYC), summing to 9.4 min."]}}